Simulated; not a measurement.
{"formula": "Zr(PO4)F", "space_group": "C2/c", "property": "point defect", "of": {"defect": "interstitial Zr"}, "method": {"name": "r²SCAN supercell at one k-point, searched from several starting structures in PBEsol, corrected for its size, and set against HSE06's band edges", "program": "VASP 6.6.1, with our DFT code for the band edges and the permittivity, our DFT code for the search for higher spins, and pydefect 0.10.1 for the correction"}, "notes": ["Charges from +4 to 0 were calculated, in a supercell of 70 atoms whose images lie 10.7 Å apart. There, at one mean-value k-point, away from Γ, VASP relaxed twelve defect structures with PBEsol, and then, with r²SCAN, the best at each charge that the defect held. A relaxation stops, often at its first step in the second functional, once it is predicted to gain under 4 meV more in the first or 8 meV in the second, and that gain is counted. One that runs out of steps may have up to 50 meV left. The size correction (after Kumagai and Oba) uses a static permittivity of 7.9 to 10.6 by axis.", "The remaining notes are on the crystal's structure and ground state.", "The gap in r²SCAN is typically 20 to 30% too narrow, by our tests."], "caution": "Some of these results are doubtful; see the notes after them.", "values": {"host_band_gap_eV": 6.13, "stable_charges": [4, 3, 2, 1, 0], "further_charges_may_be_stable": true, "transition_levels": [{"charges": "+4/+3", "above_valence_band_eV": 3.1, "below_conduction_band_eV": 3.04}, {"charges": "+3/+2", "above_valence_band_eV": 3.46, "below_conduction_band_eV": 2.67}, {"charges": "+2/+1", "above_valence_band_eV": 4.72, "below_conduction_band_eV": 1.41}, {"charges": "+1/0", "above_valence_band_eV": 5.54, "below_conduction_band_eV": 0.59}], "formation_energy_with_fermi_level_at_valence_band_top_eV": {"+4": -9.38, "+3": -6.28, "+2": -2.82, "+1": 1.9, "0": 7.45}, "formation_energy_with_fermi_level_in_mid_gap_eV": 2.89, "growth_for_these_energies": {"favours_the_defect": "most", "chemical_potentials_from_elements_at_0_K_eV": {"Zr": -4.75}, "in_equilibrium_with": ["the phases into which the crystal would decompose, in its place", "elemental P", "solid ZrP₂O₇ (structure by analogy)", "solid Zr₂O(PO₄)₂ from the Materials Project"]}, "opposite_growth": {"chemical_potentials_from_elements_at_0_K_eV": {"Zr": -9.36}, "in_equilibrium_with": ["the phases into which the crystal would decompose, in its place", "O₂ gas at 1000 K and 1 bar", "solid ZrP₂O₇ (structure by analogy)", "solid Zr₂O(PO₄)₂ from the Materials Project"], "adds_to_formation_energy_eV": 4.61}, "unpaired_electrons": {"+4": 0, "+3": 1, "+2": 0, "+1": 1, "0": null}, "capture_of_a_carrier": {"charge_before": 3, "captures": "hole", "zero_phonon_line_eV": 3.1, "relaxation_energy_eV": 1.39, "mean_phonon_energy_meV": 72, "huang_rhys_factor": 19.1, "classical_barrier_to_nonradiative_capture_eV": 0.53, "emission_peak_if_radiative_eV": 1.71, "emission_width_at_300_K_eV": 0.79}}, "structure": {"cell": {"a": 7.717, "b": 7.373, "c": 7.715, "beta": 117.81}, "sites": [["Zr", "4c", 0.25, 0.25, 0], ["P", "4e", 0, 0.1303, 0.25], ["O", "8f", 0.0978, 0.2494, 0.1585], ["O", "8f", 0.1553, 0.0084, 0.408], ["F", "4e", 0, 0.6632, 0.25]], "relaxed_in": "r²SCAN", "starting_structure": "a guess, made by putting other elements into another crystal's structure, and relaxing or resizing it with learned potentials"}, "ground_state": {"method": "r²SCAN", "program": "our DFT code", "energy_above_hull_meV_per_atom": 7, "magnetic_order": "none"}, "notes_on_the_results": {"notes": ["Aligned by the mean electrostatic potential, HSE06's valence-band top lies 0.80 eV below r²SCAN's, and its conduction-band bottom 0.42 eV above r²SCAN's, whose gap is 4.91 eV with the supercell's settings. Unless it is said below, a deep level stays put while those edges move, so its depth changes by that edge's shift.", "At a charge of +4, it has 5 O at 2.08 to 2.24 Å and 2 F at 2.14 to 2.22 Å, and one O atom has moved 0.9 Å towards it. At a charge of +3, with one unpaired electron and 89% of the atoms' spin on two Zr, it has 5 O at 2.15 to 2.32 Å and 2 F at 2.20 to 2.29 Å, and one O atom has moved 0.9 Å towards it. At a charge of +2, it has 4 O at 2.16 to 2.20 Å and 2 F at 2.22 Å. At a charge of +1, with one unpaired electron and 67% of the atoms' spin on one Zr, it has 4 O at 2.20 to 2.25 Å and 2 F at 2.27 Å. At a charge of 0, with two unpaired electrons and 84% of the atoms' spin on three Zr, it has 4 O at 2.18 to 2.24 Å and 2 F at 2.25 Å.", "These energies put the crystal 7 meV per atom above its competing phases of other formulas, which is within the functional's error, so it is taken as level with them, which narrows the chemical potentials' range or fixes them. From its element at 0 K, whatever else that would form, it costs 4.75 eV less.", "Where a closed shell's last filled and first empty orbitals lay close in energy and were at least partly localised, our DFT code relaxed it in r²SCAN both without spin and as a triplet. For the charge of 0, where they lay 0.47 eV apart, the triplet was then relaxed in VASP too, and there it lies 0.05 eV lower than the closed shell, and so takes its place. So the spin at 0 is unsure in r²SCAN. No state with opposed spins and no net moment was sought.", "At a charge of +3 the defect can capture a hole from the valence-band top, which frees 3.10 eV. The atoms then move, by 3.2 amu^½ Å in mass-weighted distance, and give 1.39 eV to phonons, so the emission peaks at 1.71 eV. Of that relaxation, 0.48 eV is the correction for the cell's size, mostly for the ions' polarisation beyond it. The motion and its forces are only those within the cell. By the forces that set off that motion, the phonons' mean energy is 72 meV, and so the Huang–Rhys factor is 19. That makes the band 0.75 eV wide at half its height in the cold, and 0.79 eV at 300 K. The two states' parabolas cross 0.53 eV up, which is the classical barrier to capture without light. Any error in HSE06's gap passes into these energies. Stiff modes rule the phonons' mean energy, so the Huang–Rhys factor is a lower bound. This isn't the light of a transition within Zr's own d or f shells, which wasn't calculated. The hole is taken from its band's edge, though by this method it first traps itself in this crystal, by 0.98 eV, which would lower the zero-phonon line by as much. In our tests in GaN, this method's emission peaks were 0.15 to 0.9 eV too low.", "Where Zr has a partly filled d or f shell, its levels are less sure, since r²SCAN misplaces such a shell. No run was made at a negative charge, since the search stops where PBEsol shows no level of the defect's own for more electrons, so such a state isn't ruled out.", "F₂ and O₂ are taken as no richer than at 1000 K and 1 bar, and all else is at 0 K. With the Fermi level less than 2.34 eV above the valence-band top its energy is below zero, so it would form until it had pushed the Fermi level back.", "The size correction reaches 4.5 eV, so the energy at a charge of +4 and +3 is less sure. Each charge's spin was chosen at a k-point that splits degenerate levels, and in PBEsol unless another came close there or a triplet was run as above, so a higher one may be the true one. Only its likeliest places were calculated, so a lower one may have been missed. Only the nearest neighbours are listed, so longer bonds may be left out. HSE06 often makes so wide a gap too narrow, by a few tenths of an eV or, in the widest, by over 2 eV, so levels may lie further from one edge or both than is given, and one just inside the true gap may be missed. The edges' error also passes into the formation energies of charged states, and of those with a shallow or localised carrier."], "on_the_method": {"known_error": "This sort of defect wasn't checked systematically, but donors' levels deeper than 0.1 eV were 0.4 eV from measured ones on average, and anion vacancies' 0.6 eV; formation energies were 0.5 eV off for Schottky and Frenkel pairs, nearly all in halides, and a like calculation of neutral oxygen vacancies was 0.8 eV off."}}, "run_times": {"this_property": ["Our DFT code, r²SCAN single point (14 atoms, 45 k-points): 8 s on 4 vCPUs (Intel Xeon).", "Our DFT code, HSE06 single point with band energies (14 atoms, 45 k-points, bands at 5 k-points): 53 s on 16 vCPUs (Intel Xeon).", "Our DFT code, r²SCAN single point with band energies (14 atoms, 96 k-points, bands at 4 k-points): 11 s on 4 vCPUs (Intel Xeon).", "Our DFT code, r²SCAN DFPT Γ-point phonons, permittivity and Born charges with their ground state (14 atoms, 45 k-points, further k-points of its own for the field's response): 35 s on 16 vCPUs (Intel Xeon).", "pydefect, finite-size charge corrections, 16 runs: 2 to 3 s each on 4 vCPUs, summing to 39 s.", "Our DFT code, r²SCAN relaxation of a supercell's atoms, to compare its spins, 2 runs (71 atoms, 1 k-point): 2.1 min (3 steps) and 4.7 min (spin-polarised, 4 steps) on 4 vCPUs (Intel Xeon).", "Its runs, timed or not, include those on the perfect crystal, and any on an element, but not those behind its hull of competing phases."]}}